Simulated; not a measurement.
{"formula": "CrAsS4", "space_group": "C2/m", "property": "surface energy and band edges", "of": {"face": "(3 1 -3)", "termination": "S (out of CrAsS4), with CrAsS3 (out of CrAsS4) at 1.70 Å and CrAsS4 at 3.41 Å beneath it as cut"}, "method": {"name": "r²SCAN+rVV10 on a slab, with HSE06 for the band edges that are marked so", "program": "dft", "known_error": "Magnets with a gap are untested, and on ten faces of other crystals ionisation energies were on average 0.8 eV too low in r²SCAN and 0.4 eV off in HSE06, and up to 1.7 and 1.1 too low."}, "notes": ["Layers, chains or molecules can stay where the learned potential left them, with forces under the limit, so the outer atoms' moves are unsure.", "The moments are sizes, for each element's outermost atoms, however deep those lie. Each is within a sphere whose radius is about 0.4 of its atom's shortest bond, so a change in that bond at the face changes the value by that alone.", "The cut isn't flat, but goes round some atoms.", "The cut breaks 11.8 As–S (2.34 to 2.42 Å) and 2.9 Cr–S (2.39 Å) bonds per nm², for the two new faces together.", "The slab's atoms weren't shaken in DFT, so any distortion that orders the orbitals at the face may have been missed. In our tests with a U on six faces whose ions have a choice of orbitals, shaking lowered two surface energies, by 12 and 23%.", "The slab is bare and stoichiometric. A learned potential (PET-OMat) chose its cut and starting positions, from which r²SCAN+rVV10 relaxed it, with its middle held. A reconstruction may have been missed.", "The remaining notes are on the crystal's structure and ground state.", "r²SCAN+rVV10 can choose the wrong magnetic order, or give one to a crystal that really has none."], "caution": "Some of these results are doubtful; see the notes after them.", "values": {"surface_energy_J_per_m2": 0.44, "ionisation_energy_eV": 5.76, "electron_affinity_eV": 5.46, "ionisation_energy_hse06_eV": 6.2, "electron_affinity_hse06_eV": 5.58, "gap_at_face_eV": 0.3, "tensile_surface_stress_averaged_over_directions_N_per_m": -0.3, "outer_atoms_move_out_from_slab_middle_A": {"S": -0.95}, "moment_within_spheres_of_topmost_atoms_μB": {"Cr": 0.83}, "their_moment_within_spheres_in_the_crystal_μB": {"Cr": 2.46}}, "structure": {"cell": {"a": 13.147, "b": 3.391, "c": 5.934, "beta": 118.87}, "sites": [["Cr", "2a", 0, 0, 0], ["As", "2d", 0, 0.5, 0.5], ["S", "4i", 0.1191, 0, 0.4508], ["S", "4i", 0.3852, 0, 0.052]], "relaxed_in": "r²SCAN+rVV10", "starting_structure": "a calculated one from the Alexandria database", "slab": {"atoms": 72, "thickness_A": 20.5, "surface_cell": {"a": 8.16, "b": 8.31, "gamma": 91.3}}}, "ground_state": {"method": "r²SCAN+rVV10", "program": "dft", "energy_above_hull_meV_per_atom": 67, "magnetic_order": "antiferromagnetic"}, "notes_on_the_results": {"notes": ["Those differ slightly, which adds to the error of any difference between the runs, and can by itself fail a check.", "Relaxing forms new S–S bonds of 2.02 Å.", "It moves S atoms by up to 2.5 Å, so the values are of a face that has rearranged, and may no longer end as it was cut.", "The slab was started in the crystal's magnetic order, and no other was tried at the face. Some Cr atoms near a face lost over 1.5 μB. That may be real, but the run may also have settled in a higher state, which would make its values false.", "The remaining notes are on the crystal's structure and ground state.", "Against the structure on which the magnetic orders were first compared, the lowest one's relaxation strains the crystal by up to 2.4%.", "Calculated moments can open a gap as narrow as this crystal's in one that is really a metal, as r²SCAN's do in TaSe₂, though a real gap may also be wider."]}, "run_times": {"this_property": ["The learned potential PET-OMat, first guess at the structure, which DFT may not use (12 atoms): 9 s on 4 vCPUs (AMD EPYC).", "The learned potential PET-OMat, screening and relaxations of candidate slabs, 2 runs (at most 96 atoms): 67 s (1 face) and 4.9 min (14 faces) on 16 vCPUs.", "r²SCAN+rVV10 relaxation in a fixed cell, 3 runs (spin-polarised, cell with vacuum): from 24 s (24 atoms, 16 k-points, 4 steps) to 7.7 min (72 atoms, 9 k-points, 7 steps) on 16 vCPUs (Intel Xeon), summing to 9.4 min.", "r²SCAN+rVV10 single point, 8 runs (spin-polarised): from 10 s (12 atoms, 160 k-points) to 5.6 min (72 atoms, 16 k-points, cell with vacuum) on 16 vCPUs (Intel Xeon), summing to 11 min.", "r²SCAN+rVV10 single point with band energies, 4 runs (spin-polarised): from 6 s (12 atoms, 36 k-points, bands at 1 k-point) to 4.7 min (72 atoms, 16 k-points, bands at 20 k-points, cell with vacuum) on 16 vCPUs (Intel Xeon), summing to 6.4 min.", "HSE06 single point with band energies, 3 runs (12 atoms, 36 k-points, spin-polarised): from 22 s to 36 s (both of those: bands at 6 k-points) on 16 vCPUs (AMD EPYC), summing to 87 s.", "PBEsol+U single point, 6 runs (12 atoms, 3×3×3 k-mesh, spin-polarised): 7 to 10 s each on 4 vCPUs (AMD EPYC), summing to 50 s.", "PBEsol+U search for the lowest filling of the orbitals (12 atoms, 3×3×3 k-mesh, spin-polarised, light settings): 20 s on 4 vCPUs (AMD EPYC).", "HSE06 single point, 2 runs (spin-polarised, cell with vacuum): 79 s (24 atoms, 9 k-points) and 2.6 min (48 atoms, 4 k-points) on 16 vCPUs (Intel Xeon).", "r²SCAN+rVV10 relaxation in a fixed cell (48 atoms, 9 k-points, spin-polarised, cell with vacuum, 18 steps): 77 min on 16 vCPUs (Intel Xeon).", "Together these used 31 vCPU-hours.", "These runs were for 2 cuts of its faces together."]}}